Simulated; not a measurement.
{"series": "infrared bands: on several surfaces: first SiMe₃(NMe₂) binds at X–H and loses NMe₂ as HNMe₂; and in this step Al₂Me₆ displaces the grafted silyl group, which leaves with Me", "what_changes": "the surface", "about": "These values are gathered from the members' own records, and the series may have further members that aren't given here. A pair of members is compared in the methods that have both. The methods disagree on it if two put it in opposite orders, each by more than any stated margin, and it's otherwise too close to tell if one is within that margin. Signs are counted likewise. A percentage is null where the mean size is within the margin. Agreement between methods doesn't show that they're right.", "quantities": [{"quantity": "the harmonic wavenumber of the mean C–H stretch of CH₃ on M, after the step, in cm⁻¹", "methods_and_checks": ["Plane-wave PAW DFT on slabs in VASP 6.6.1, with each method's force constants at its own minimum, for the atoms around the named group alone. In the quantity's name, M stands for an added group's central atom, A for one of the face's own atoms other than C, N, O or a chalcogen, and Hal for a halogen. A mean is over r²SCAN+rVV10's modes of that motion, by our code's assignment, whatever their phase or intensity, so neither it nor a highest mode need be where a member's band peaks. The other methods' modes are matched to those. Anharmonicity, which these values lack, lowers a stretch of H by about 4%, or more if it's hydrogen-bonded. Against 27 measured bands of groups on oxides and nitrides, mostly as powders or films, r²SCAN+rVV10's wavenumbers (with anharmonicity for stretches of H, and otherwise harmonic) are a median 1.5% off, or 27 cm⁻¹, with 11 too high. 25 are within 6%, and the worst is 9% off. Of 24 differences of 20 cm⁻¹ or more between like bands, 19 have the right sign, and their median error is 60%. 2 more measured bands couldn't be matched with a calculated one. 1 hadn't finished, and couldn't turn the verdict. That missed our marks, which were a median of 2.5%, nine in ten within 6%, four signs in five, and differences to 50%."], "members": [{"member": "hydroxylated α-Al₂O₃(0001), with 15.3 bridging OH per nm²", "note": "Here it's the mean C–H stretch of CH₃ on Al.", "r²SCAN+rVV10": 3031.0, "rev-vdW-DF2": 2953.0, "PBEsol": 2975.0}, {"member": "α-cristobalite SiO₂(101) with 4.9 single silanols per nm²", "note": "Here it's the mean C–H stretch of CH₃ on Al. Its own record lists a doubt.", "r²SCAN+rVV10": 3045.0, "rev-vdW-DF2": 2961.0, "PBEsol": 2983.0}], "agreement": {"margin": 10.0, "all methods": {"on_each_member's_sign": {"agree": 2, "disagree": 0}, "on_each_pair's_order": {"agree": 0, "disagree": 0, "too_close_to_tell": 1}}, "rev-vdW-DF2 against r²SCAN+rVV10": {"on_each_member's_sign": {"agree": 2, "disagree": 0}, "on_each_pair's_order": {"agree": 0, "disagree": 0, "too_close_to_tell": 1}, "mean_difference": -81.0, "mean_absolute_difference_as_percent_of_the_mean_size": 2.7, "mean_absolute_difference_in_changes_between_members_as_percent_of_their_mean_size": 42.9}, "PBEsol against r²SCAN+rVV10": {"on_each_member's_sign": {"agree": 2, "disagree": 0}, "on_each_pair's_order": {"agree": 0, "disagree": 0, "too_close_to_tell": 1}, "mean_difference": -59.0, "mean_absolute_difference_as_percent_of_the_mean_size": 1.9, "mean_absolute_difference_in_changes_between_members_as_percent_of_their_mean_size": 42.9}}}, {"quantity": "the harmonic wavenumber of the mean umbrella of CH₃ on M, after the step, in cm⁻¹", "methods_and_checks": ["Plane-wave PAW DFT on slabs in VASP 6.6.1, with each method's force constants at its own minimum, for the atoms around the named group alone. In the quantity's name, M stands for an added group's central atom, A for one of the face's own atoms other than C, N, O or a chalcogen, and Hal for a halogen. A mean is over r²SCAN+rVV10's modes of that motion, by our code's assignment, whatever their phase or intensity, so neither it nor a highest mode need be where a member's band peaks. The other methods' modes are matched to those. Anharmonicity, which these values lack, lowers a stretch of H by about 4%, or more if it's hydrogen-bonded. Against 27 measured bands of groups on oxides and nitrides, mostly as powders or films, r²SCAN+rVV10's wavenumbers (with anharmonicity for stretches of H, and otherwise harmonic) are a median 1.5% off, or 27 cm⁻¹, with 11 too high. 25 are within 6%, and the worst is 9% off. Of 24 differences of 20 cm⁻¹ or more between like bands, 19 have the right sign, and their median error is 60%. 2 more measured bands couldn't be matched with a calculated one. 1 hadn't finished, and couldn't turn the verdict. That missed our marks, which were a median of 2.5%, nine in ten within 6%, four signs in five, and differences to 50%."], "members": [{"member": "hydroxylated α-Al₂O₃(0001), with 15.3 bridging OH per nm²", "note": "Here it's the mean umbrella of CH₃ on Al.", "r²SCAN+rVV10": 1185.0, "rev-vdW-DF2": 1162.0, "PBEsol": 1135.0}, {"member": "α-cristobalite SiO₂(101) with 4.9 single silanols per nm²", "note": "Here it's the mean umbrella of CH₃ on Al. Its own record lists a doubt.", "r²SCAN+rVV10": 1204.0, "rev-vdW-DF2": 1178.0, "PBEsol": 1149.0}], "agreement": {"margin": 10.0, "all methods": {"on_each_member's_sign": {"agree": 2, "disagree": 0}, "on_each_pair's_order": {"agree": 1, "disagree": 0}}, "rev-vdW-DF2 against r²SCAN+rVV10": {"on_each_member's_sign": {"agree": 2, "disagree": 0}, "on_each_pair's_order": {"agree": 1, "disagree": 0}, "mean_difference": -24.5, "mean_absolute_difference_as_percent_of_the_mean_size": 2.1, "mean_absolute_difference_in_changes_between_members_as_percent_of_their_mean_size": 15.8}, "PBEsol against r²SCAN+rVV10": {"on_each_member's_sign": {"agree": 2, "disagree": 0}, "on_each_pair's_order": {"agree": 1, "disagree": 0}, "mean_difference": -52.5, "mean_absolute_difference_as_percent_of_the_mean_size": 4.4, "mean_absolute_difference_in_changes_between_members_as_percent_of_their_mean_size": 26.3}}}]}